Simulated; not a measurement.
{"formula": "La3Rh4Sn4", "space_group": "I-43m", "property": "orbital make-up of the electronic states", "method": {"name": "r²SCAN, with Löwdin's projections of the states", "program": "our DFT code", "known_error": "In our tests on 61 crystals, our DFT code and VASP agreed within 0.05 eV on a centre and 1 point on a share nine times in ten, but another choice of orbitals often changes a share by 10 to 60% of itself, and typically moves a centre by 0.1 eV, or by 0.3 for an early metal's d and 0.7 for a metal's p."}, "notes": ["Our DFT code projects the states on free atoms' orbitals, made orthogonal by Löwdin's method, and our own script averages over energy, so counts and shares are approximate.", "A shell's centre is the mean energy of the middle 80% of its filled states, over all its element's atoms, and its marks are the means around their 10% and 90% points. Its count includes its share of the bonds, so a formally empty shell has one too.", "Energies are from the Fermi level, and states are counted down to −12 eV, or −17 for La 5d, Sn 5s and Sn 5p. A shell may have gaps between its marks, so its centre is a mean and needn't be a level. Weight in a distant band can pull a mark far out, and the centre too.", "Densities of states are of both spins, and are converged to about 5%, except beside narrow peaks and in dips. Those at the Fermi level are averaged over about 0.1 eV, so beside a steep edge they take in its tail.", "The rest of the states lies in shells that aren't named, such as most elements' outer s, or in no orbital, as between the atoms. Most metals' empty p shells aren't projected on, so their neighbours' counts and shares take in part of that weight.", "The d shell of La is wide enough to take in part of the neighbours' states, so its weight in the filled states and at the Fermi level can be too high.", "The f shell of La is empty in the free atom, so its count is mixed in from other states, and its weight in the filled states and at the Fermi level depends much on the projection.", "These states are calculated without spin–orbit coupling, which would split Sn 5p."], "caution": "The crystal's structure or ground state is in some doubt; see the notes after the results.", "structure": {"cell": {"a": 8.053}, "sites": [["La", "6b", 0, 0.5, 0.5], ["Rh", "8c", 0.1245, 0.1245, 0.1245], ["Sn", "8c", 0.3059, 0.3059, 0.3059]], "relaxed_in": "r²SCAN", "starting_structure": "a guess, made by putting other elements into a structure that a learned potential had relaxed, and scaling its cell"}, "values": {"filled_shells": {"La 5d": {"electrons_per_atom": 2.1, "centre_eV": -2.35, "lower_mark_eV": -6.5, "upper_mark_eV": -0.4}, "La 4f": {"electrons_per_atom": 0.2, "centre_eV": -1.79, "lower_mark_eV": -4.3, "upper_mark_eV": -0.4}, "Rh 4d": {"electrons_per_atom": 8.4, "centre_eV": -2.83, "lower_mark_eV": -4.5, "upper_mark_eV": -1.3}, "Sn 5s": {"electrons_per_atom": 1.4, "centre_eV": -8.06, "lower_mark_eV": -8.9, "upper_mark_eV": -4.5}, "Sn 5p": {"electrons_per_atom": 2.6, "centre_eV": -3.04, "lower_mark_eV": -4.7, "upper_mark_eV": -0.9}}, "states_at_the_fermi_level_per_eV_per_atom": 0.45, "mean_states_per_eV_per_atom_in_ranges_from_the_fermi_level": {"−1.5 to 0 eV": 0.6, "−0.3 to 0 eV": 0.45, "0 to 0.3 eV": 0.82, "0 to 1.5 eV": 0.99}, "shares_at_the_fermi_level_percent": {"Rh 4d": 46, "La 5d": 29, "Sn 5p": 17, "La 4f": 3, "Sn 5s": 1, "the rest": 4}, "states_at_the_fermi_level_per_eV_per_atom_of_its_element": {"La 5d": 0.48, "La 4f": 0.041, "Rh 4d": 0.57, "Sn 5s": 0.013, "Sn 5p": 0.2}}, "ground_state": {"method": "r²SCAN", "program": "our DFT code", "energy_above_hull_meV_per_atom": 119, "magnetic_order": "ferromagnetic"}, "notes_on_the_results": {"notes": ["Within 1.5 eV of the Fermi level the density of states, per eV and atom and averaged over about 0.1 eV, is highest (2.13) at the upper end of that range. Within 1.5 eV of the Fermi level it is lowest (0.32) at −0.50 eV.", "The remaining notes are on the crystal's structure and ground state.", "Another structure of this formula, one from Alexandria in space group Immm, lies 75 meV per atom below the crystal.", "DFT often gives a metal weak moments that the real one lacks, so this one's may not be real."]}, "run_times": {"this_property": ["Our DFT code, r²SCAN single point with density of states (11 atoms, 6×6×6 k-mesh, 12×12×12 k-mesh for the density of states, spin-polarised): 1.8 min on 16 vCPUs (Intel Xeon)."]}}